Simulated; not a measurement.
{"formula": "Cu2CdSnTe3S", "space_group": "Cm", "property": "lattice thermal conductivity", "of": {"temperature_K": 600}, "method": {"name": "the phonons' Boltzmann equation with three-phonon, four-phonon and isotope scattering, and wave-like tunnelling between branches, on forces from r²SCAN+rVV10", "program": "The DFT code, phono3py 4.13 and FourPhonon 1.3, with our own scripts for the force constants", "known_error": "In our tests near 300 K, some in PBEsol, crystals that were too anharmonic for this method or had imaginary modes came out at 0.3 to 4 times the measured value."}, "notes": ["Te and S are ordered here on sites with like surroundings, over which a real sample may mix them at random. The conductivity is the ordered model's. Scattering by disorder is left out, so the disordered alloy's may be several times lower, above all where it mixes unlike masses.", "An element's sites are numbered in the order in which the structure lists them.", "Wavevectors q are in the reciprocal axes of the conventional cell.", "The values leave out spin–orbit coupling.", "The remaining notes are on the crystal's structure and ground state.", "The ground state's two gaps alone don't show whether spin–orbit coupling has inverted the bands.", "r²SCAN+rVV10 puts Cu's and Ag's filled d levels too high, so such a compound's gap is typically 0.6 to 1.1 eV too narrow, and can close."], "caution": "Some of these results are doubtful; see the notes after them.", "values": {"conductivity_W_per_m_K": null}, "structure": {"cell": {"a": 8.544, "b": 8.569, "c": 7.3, "beta": 125.2}, "sites": [["Cu", "4b", 0, 0.2241, 0], ["Cd", "2a", 0.4687, 0, 0.4588], ["Sn", "2a", 0.0053, 0, 0.4693], ["Te", "2a", 0.6062, 0, 0.1873], ["Te", "4b", 0.1336, 0.25, 0.763], ["S", "2a", 0.101, 0, 0.2046]], "relaxed_in": "r²SCAN+rVV10", "starting_structure": "a calculated one from the Open Quantum Materials Database"}, "ground_state": {"method": "r²SCAN+rVV10", "program": "dft", "energy_above_hull_meV_per_atom": 32, "magnetic_order": "none"}, "notes_on_the_results": {"notes": ["The conductivity isn't settled, since in displacements as large as thermal motion's at 600 K the cubic forces are 32.5% of the harmonic ones, and we trust force constants of the lattice at rest only up to 30%. Its phonons' widths are on average 6.1% of their frequencies. The fitted force constants give no imaginary phonon.", "The solution itself came to 1.78 W/(m K), as a mean over directions. That and the figures below may be far off, and count as no values. In our tests, crystals that were too anharmonic mostly came out at 0.4 to 0.9 times their measured conductivities, but CuI at 4 times. The force constants were fitted to the forces in 178 randomly displaced supercells, without the long-range forces of Born charges, for which the crystal's gap in r²SCAN+rVV10 is too narrow.", "By direction, the solution came to 1.95 W/(m K) along a, 1.85 along b and 1.65 along c, and its principal values are 1.52, 1.85 and 1.95. The lowest lies 2° from the normal to a and b.", "The heat capacity is 1.50 MJ/(m³ K). In displacements as large as classical thermal motion's, the cubic forces are 33% of the harmonic ones. The strongest bonds set that figure, which says little of a loosely held atom. Over all the modes, most of which carry little heat, the phonons' widths are on average 6.1% of their frequencies, and would be 2.6% without four-phonon scattering. Four-phonon collisions make 26% of the scattering of those that carry the heat.", "Half of the heat is carried by phonons below 26 cm⁻¹, and nine tenths below 62, in a spectrum that reaches 304 and whose widest gap runs from 192 to 264. Half is carried by free paths of over 45 nm, in modes that hold 0.53% of the heat capacity. Half is carried by phonons that are faster than 1.8 km/s, and half by those that live longer than 23 ps. These medians follow whichever modes still carry the heat, so more scattering can raise them.", "By frequency, in steps of 10 cm⁻¹ from zero, the shares of the heat are 10, 23, 27, 17, 7, 5, 4 and 2%, with 5% above 80. By branch, counted from the lowest at each wavevector, the first 6 carry 32, 29, 21, 2, 3 and 3%, and the other 18 together 11%.", "These are the 8 modes with the largest shares of the heat on this mesh of 1,458 wavevectors, each with its number of equivalent wavevectors, its frequency, speed and lifetime, and their joint share: branch 3 at q = (1/9, 0, −1/9), ×2, 21 cm⁻¹, 3.9 km/s, 51 ps, 2.4%; branch 3 at q = (0, 0, 1/9), ×2, 22 cm⁻¹, 3.5 km/s, 58 ps, 2.2%; branch 3 at q = (1/9, 0, 0), ×2, 21 cm⁻¹, 3.9 km/s, 46 ps, 2.1%; branch 1 at q = (1/9, 1/9, 0), ×4, 12 cm⁻¹, 2.0 km/s, 99 ps, 2.0%; branch 3 at q = (1/9, 1/9, 0), ×4, 25 cm⁻¹, 3.6 km/s, 32 ps, 2.0%; branch 1 at q = (1/9, 1/9, −1/9), ×4, 11 cm⁻¹, 2.0 km/s, 100 ps, 2.0%; branch 2 at q = (0, 1/9, 0), ×2, 10 cm⁻¹, 2.2 km/s, 170 ps, 2.0%; branch 3 at q = (1/9, 1/9, −1/9), ×4, 26 cm⁻¹, 3.6 km/s, 29 ps, 1.9%. The modes nearest Γ also stand for the longer waves that the mesh misses, so their shares, and those of the lowest frequencies, depend on the mesh. The four-phonon rates are sampled at random, so the lifetime and share of a mode that is scattered mostly that way can be far off.", "It would be 38% higher without four-phonon scattering, the same with one isotope of each element, and 1% lower by relaxation times, which treat every collision as resisting the flow. Tunnelling between modes gives 7% of it, or 0.12 W/(m K), which is left out of the shares of the heat above. Our own correction for the longest sound waves, which phono3py's mesh samples poorly, gives 13% of the conductivity. In grains of 100 nm, whose walls scatter every phonon, it is 1.15 W/(m K), or 65% as much. That includes 0.12 W/(m K) of tunnelling, which was calculated again with the walls' scattering added to the modes' widths. Of the heat in those grains, tunnelling aside, half is carried below 34 cm⁻¹ and nine tenths below 72, and the lowest three branches carry 72%. With tunnelling, the conductivity within such a grain is 1.30 W/(m K) along a, 1.24 along b and 1.03 along c. Tunnelling isn't calculated again for the mean values without four-phonon scattering and with one isotope of each element, but is held at 0.12 W/(m K).", "By the fitted force constants, the lowest optical mode at Γ is 45 cm⁻¹, moving the atoms mostly along b, with 38% of its kinetic energy on Te (22% on Te1 and 17% on Te2), 31% on Cu and 25% on Cd; and the lowest mode of the waves that double the cell, at q = (0, 0, 1/2), is 33 cm⁻¹, moving the atoms mostly along a, with 51% of its kinetic energy on Te (45% on Te2), 30% on Cu and 10% on Cd. Under 40 cm⁻¹ the fit can be off by tens of cm⁻¹, and can hide a weak instability. A mode can be low because its atoms are heavy, so these shares needn't show which atom is held most loosely.", "At 600 K its phonons are strongly damped. Heat then also shifts their frequencies, which is left out, and can change the value by a third or more.", "A separate calculation of its harmonic spectrum, by frozen waves, found no imaginary mode at its own wavevectors."]}, "run_times": {"this_property": ["Drawing of randomly displaced supercells: 1 s on 4 vCPUs (AMD EPYC).", "r²SCAN+rVV10 single point, 182 runs: from 14 s (32 atoms, 16 k-points) to 76 s (40 atoms, 60 k-points) on 16 vCPUs (AMD EPYC), summing to 93 min.", "phono3py and FourPhonon, phonon Boltzmann transport with three-phonon scattering and randomly sampled four-phonon processes, after a fit of force constants to given forces (8 atoms, 1,458 three-phonon q-points): 4.8 min on 16 vCPUs (AMD EPYC).", "Together these used 26 vCPU-hours."]}}